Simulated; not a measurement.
{"formula": "Ba3Fe3Se7", "space_group": "P6_3mc", "property": "band gap", "method": {"name": "HSE06, without phonons or spin–orbit coupling", "program": "dft", "known_error": "In our tests on 44 magnetic insulators of 3d metals, HSE06 missed the measured gap, mostly an edge of absorption, by 0.7 eV on average, and was usually too wide."}, "notes": ["HSE06 can open a false gap in a magnetic chalcogenide, pnictide or intermetallic compound of V, Cr, Fe, Co or Ni that is really a metal, or make a real gap far too wide: in one of our tests three times the measured one.", "The remaining notes are on the crystal's structure and ground state.", "A non-collinear magnetic order, of which none was calculated, may be lower.", "r²SCAN+rVV10 can choose the wrong magnetic order, or give one to a crystal that really has none."], "caution": "The crystal's structure or ground state is in some doubt; see the notes after the results.", "structure": {"cell": {"a": 10.895, "c": 7.289}, "sites": [["Ba", "6c", 0.1854, 0.8146, 0], ["Fe", "6c", 0.2482, 0.7518, 0.4856], ["Se", "2b", "1/3", "2/3", 0.7391], ["Se", "6c", 0.1308, 0.8692, 0.5811], ["Se", "6c", 0.4556, 0.5444, 0.3122]], "relaxed_in": "r²SCAN+rVV10", "starting_structure": "a measured one from the Crystallography Open Database"}, "values": {"band_gap_eV": 2.0, "gap_type": "indirect", "valence_top_at": "A", "conduction_bottom_at": "M", "least_direct_gap_eV": 2.05, "least_direct_gap_at": "M"}, "ground_state": {"method": "r²SCAN+rVV10", "program": "dft", "energy_above_hull_meV_per_atom": 0, "band_gap_eV": 1.05, "magnetic_order": "antiferromagnetic"}, "notes_on_the_results": {"notes": ["The remaining notes are on the crystal's structure and ground state.", "In its magnetic order, a distortion strains the crystal by up to 1.6% and shifts atoms by up to 0.08 Å, which is averaged out in the structure that is given."]}, "run_times": {"this_property": ["HSE06 single point with band energies (26 atoms, 12 k-points, bands at 3 k-points, spin-polarised): 2.8 min on 32 vCPUs (AMD EPYC)."]}}